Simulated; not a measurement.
{"formula": "Li2Sn(OH)6", "space_group": "P2_1/c", "property": "lattice thermal conductivity", "of": {"temperature_K": 300}, "method": {"name": "the phonons' Boltzmann equation with three-phonon, four-phonon and isotope scattering, and wave-like tunnelling between branches, on forces from r²SCAN", "program": "The DFT code, and phono3py 4.13, with our own scripts for the force constants, the four-phonon rates and the isotopes' scattering", "known_error": "In our test of r²SCAN near 300 K on 44 crystals that are bonded in three dimensions, it lay typically 13% above single crystals' measured values and 50% above polycrystals', and one in ten was off by a factor of 2. None of those was a metal or a magnet, or held hydrogen. Our first tests had four-phonon rates from the quartic constants alone. With this record's method, on r²SCAN's or r²SCAN+rVV10's forces from the DFT code, 68 crystals' conductivities near 300 K lay a median of 12% above their measured values, and missed them by a factor of 1.3 on average. Most of those have no molecular ion."}, "notes": ["The conductivity is a mean over directions, for the perfect lattice as it is at 0 K, whether or not that survives to this temperature.", "The force constants were fitted to the forces in 70 randomly displaced supercells, with Born charges found by perturbation theory with r²SCAN.", "The strongest bonds set the cubic forces' share, which says little of a loosely held atom.", "The carriers' medians are weighted by the heat that each mode carries, and that of the free path needn't be the product of the other two. These medians follow whichever modes still carry the heat, so more scattering can raise them.", "Branches are counted from the lowest at each wavevector.", "The phonons' mesh has 147 wavevectors, and a listed mode's share of the heat is that of all its equivalent wavevectors together. The modes nearest Γ also stand for the longer waves that the mesh misses, so their shares, and those of the lowest frequencies, depend on the mesh.", "Tunnelling between branches is in the conductivity, and is left out of the shares of the heat and of the medians.", "Hydrogen's zero-point motion is large, and its effect on the force constants is left out. In our test, r²SCAN gave LiH 1.5 times its measured conductivity, and NaH 3 times a pressed pellet's.", "An element's sites are numbered in the order in which the structure lists them.", "Wavevectors q are in the reciprocal axes of the conventional cell.", "The values leave out spin–orbit coupling.", "The remaining notes are on the crystal's structure and ground state.", "The gap in r²SCAN is typically 20 to 30% too narrow, by our tests."], "values": {"conductivity_W_per_m_K": 5.0, "conductivity_by_axis_W_per_m_K": {"a": 6.1, "b": 4.7, "c": 4.4}, "isotopically_pure_conductivity_W_per_m_K": 5.1, "conductivity_in_100_nm_grains_W_per_m_K": 3.6, "conductivity_by_axis_within_one_100_nm_grain_W_per_m_K": {"a": 4.5, "b": 3.3, "c": 3.3}, "frequency_below_which_heat_is_carried_in_100_nm_grains_cm-1": {"50%": 71, "90%": 205}, "percent_of_heat_by_the_lowest_three_branches_in_100_nm_grains": 63, "lattice_thermal_diffusivity_mm2_per_s": 1.9, "isochoric_heat_capacity_MJ_per_m3_K": 2.69, "heat_carriers": {"median_free_path_nm": 32, "median_speed_km_per_s": 2.7, "median_lifetime_ps": 11, "percent_of_heat_capacity_that_carries_half_the_heat": 0.93}, "frequency_below_which_heat_is_carried_cm-1": {"50%": 60, "90%": 164}, "percent_of_heat_by_frequency_cm-1": {"0 to 25": 3, "25 to 50": 34, "50 to 75": 30, "75 to 100": 13, "100 to 125": 6, "125 to 150": 2, "150 to 175": 3, "175 to 200": 2, "200 to 225": 2, "225 to 250": 1, "over 250": 4}, "percent_of_heat_by_branch": {"1": 26, "2": 27, "3": 19, "4": 5, "5": 6, "6": 2, "7 to 90": 14}, "modes_that_carry_the_most_heat": [{"branch": 3, "at": "q = (1/7, 0, 0)", "equivalent_wavevectors": 2, "frequency_cm-1": 55, "speed_km_per_s": 5.1, "lifetime_ps": 20, "percent_of_heat": 4.4}, {"branch": 2, "at": "q = (0, 1/7, 1/3)", "equivalent_wavevectors": 4, "frequency_cm-1": 45, "speed_km_per_s": 2.9, "lifetime_ps": 27, "percent_of_heat": 3.6}, {"branch": 3, "at": "q = (1/7, 1/7, 0)", "equivalent_wavevectors": 4, "frequency_cm-1": 65, "speed_km_per_s": 4.4, "lifetime_ps": 12, "percent_of_heat": 3.3}, {"branch": 1, "at": "q = (1/7, 0, 0)", "equivalent_wavevectors": 2, "frequency_cm-1": 28, "speed_km_per_s": 2.7, "lifetime_ps": 51, "percent_of_heat": 3.2}, {"branch": 2, "at": "q = (0, 0, 1/3)", "equivalent_wavevectors": 2, "frequency_cm-1": 40, "speed_km_per_s": 3.1, "lifetime_ps": 31, "percent_of_heat": 3.1}, {"branch": 2, "at": "q = (0, 1/7, 0)", "equivalent_wavevectors": 2, "frequency_cm-1": 28, "speed_km_per_s": 3.1, "lifetime_ps": 44, "percent_of_heat": 3.1}, {"branch": 1, "at": "q = (0, 1/7, 0)", "equivalent_wavevectors": 2, "frequency_cm-1": 22, "speed_km_per_s": 2.5, "lifetime_ps": 66, "percent_of_heat": 3.0}, {"branch": 2, "at": "q = (1/7, 1/7, 0)", "equivalent_wavevectors": 4, "frequency_cm-1": 43, "speed_km_per_s": 3.1, "lifetime_ps": 19, "percent_of_heat": 2.7}], "heat_capacity_weighted_anharmonic_linewidth_percent_of_frequency": 2.5, "cubic_forces_at_classical_thermal_displacements_percent_of_harmonic": 21, "four_phonon_percent_of_heat_carrying_phonons_scattering": 8, "tunnelling_percent_of_conductivity": 8}, "structure": {"cell": {"a": 5.147, "b": 5.412, "c": 9.969, "beta": 113.88}, "sites": [["Li", "4e", 0.4434, 0.2438, 0.8447], ["Sn", "2a", 0, 0, 0], ["O", "4e", 0.0884, 0.2409, 0.8649], ["O", "4e", 0.2393, 0.7288, 0.9532], ["O", "4e", 0.387, 0.0911, 0.1645], ["H", "4e", 0.0565, 0.7425, 0.7349], ["H", "4e", 0.1575, 0.5627, 0.9314], ["H", "4e", 0.5003, 0.18, 0.1213]], "relaxed_in": "r²SCAN", "starting_structure": "a measured one from the Crystallography Open Database"}, "ground_state": {"method": "r²SCAN", "program": "dft", "energy_above_hull_meV_per_atom": 0, "magnetic_order": "none"}, "notes_on_the_results": {"notes": ["The isotopes' scattering is by Tamura's formula, with each atom's density of modes from our own sum over 11,111 wavevectors, in place of phono3py's widths.", "The four-phonon rates are our own sum of the golden rule. Beside the quartic constants, their amplitude has the cubic ones in second order, which cancel much of the quartic term where stiff bonds swing.", "Resonances, which the three-phonon rates already count, are subtracted from the four-phonon ones, and a rate that then falls below zero is set to zero.", "The conductivity along c may not be converged, since the mesh of phonons has no more wavevectors along c than the coarser one that checks it.", "The conductivity would be 8% higher without four-phonon scattering, and 1% lower in the relaxation-time approximation.", "Our own correction for the longest sound waves, which phono3py's mesh samples poorly, gives 17% of the conductivity.", "The grains' walls are taken to scatter every phonon. The conductivity in grains includes 0.41 W/(m K) of tunnelling, which was calculated again with the walls' scattering added to the modes' widths. The values by axis within one grain include tunnelling.", "Tunnelling isn't calculated again for the mean values without four-phonon scattering and with one isotope of each element, but is held at 0.41 W/(m K).", "By the fitted force constants, the lowest optical mode at Γ is 83 cm⁻¹, moving the atoms mostly along b, with 62% of its kinetic energy on Sn and 34% on O (16% on O1 and 13% on O2); and the lowest mode of the waves that double the cell, at q = (0, 0, 1/2), is 52 cm⁻¹, moving the atoms mostly along b, with 52% of its kinetic energy on Sn and 40% on O (14% on O1 and 14% on O2). A mode can be low because its atoms are heavy, so these shares needn't show which atom is held most loosely.", "A separate calculation of its harmonic spectrum, by frozen waves, found no imaginary mode at its own wavevectors."]}, "run_times": {"this_property": ["Drawing of randomly displaced supercells: 4 s on 4 vCPUs (Intel Xeon).", "r²SCAN single point, 74 runs: from 6 s (150 atoms, 2 k-points) to 23 s (150 atoms, 2×2×2 k-mesh) on 16 vCPUs, summing to 15 min.", "r²SCAN DFPT permittivity and Born charges with their ground state (30 atoms, 36 k-points, further k-points of its own for the field's response): 14 s on 16 vCPUs (AMD EPYC).", "phono3py and our own script, phonon Boltzmann transport with three-phonon scattering and randomly sampled four-phonon processes, after a fit of force constants to given forces (30 atoms, 147 three-phonon q-points): 41 min on 16 vCPUs (AMD EPYC).", "Together these used 15 vCPU-hours."]}}